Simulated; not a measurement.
{"formula": "NbO(AsO4)", "space_group": "P4/n", "property": "point defect", "of": {"defect": "O vacancy", "site": ["O", "2c", 0.25, 0.25, 0.7257]}, "method": {"name": "HSE06 supercell at one k-point, with the atoms held where r²SCAN left them after a search in PBEsol, and corrected for its size", "program": "VASP 6.6.1, with our DFT code for the band gap and the permittivities, and pydefect 0.10.1 for the correction", "known_error": "Seven anion vacancies' levels were 0.5 eV from measured ones on average."}, "notes": ["Charges from +2 to 0 were calculated, in a supercell of 84 atoms whose images lie 10.1 Å apart. There, at one mean-value k-point, away from Γ, VASP relaxed five defect structures with PBEsol, and then, with r²SCAN, the best at each charge that the defect held. A relaxation stops, often at its first step in the second functional, once it is predicted to gain under 4 meV more in the first or 8 meV in the second, and that gain is counted. One that runs out of steps may have up to 50 meV left. The size correction (after Kumagai and Oba) uses a static permittivity of 7.8 to 16.2 by axis. Of two sites it is on the one that is lowest at a charge of +2, by 0.23 eV in PBEsol. Its other charges were started only there, and on another site its levels may differ.", "In such a compound of Nb, HSE06's gap may be too wide as well as too narrow, and the levels' depths err with it.", "The remaining notes are on the crystal's structure and ground state.", "In a wide-gap oxide of Ti, V, Nb, Ta, Mo or W, the gap in r²SCAN is typically 0 to 15% below the measured edge of absorption, by our tests."], "caution": "Some of these results are doubtful; see the notes after them.", "structure": {"origin_choice": 2, "cell": {"a": 6.569, "c": 4.083}, "sites": [["Nb", "2c", 0.25, 0.25, 0.2932], ["As", "2a", 0.25, 0.75, 0], ["O", "2c", 0.25, 0.25, 0.7257], ["O", "8g", 0.0464, 0.6974, 0.7675]], "relaxed_in": "r²SCAN", "starting_structure": "a calculated one, made by putting other elements into a structure from the Materials Project or the Crystallography Open Database and relaxing it with the learned potential PET-OMat"}, "values": {"host_band_gap_eV": 4.83, "stable_charges": [2, 1, 0], "further_charges_may_be_stable": true, "transition_levels": [{"charges": "+2/+1", "above_valence_band_eV": 3.72, "below_conduction_band_eV": 1.12}, {"charges": "+1/0", "above_valence_band_eV": null, "below_conduction_band_eV": null}]}, "ground_state": {"method": "r²SCAN", "program": "our DFT code", "energy_above_hull_meV_per_atom": 0, "magnetic_order": "none"}, "notes_on_the_results": {"notes": ["VASP then ran HSE06 on two of the defect's structures and on the perfect cell, with the atoms held. Those are the states that were stable in r²SCAN or might become so, and the hybrid hasn't tested any other charge. The valence-band top is the perfect cell's highest level, moved by r²SCAN's step from its k-point to the true top, and the gap of 4.8 eV is HSE06's by our DFT code.", "As the Fermi level rises through the gap, the defect's charge goes from +2 to +1, then 0. (+2/+1) lies 3.72 eV above the valence-band top and 1.12 eV below the conduction-band bottom. (+1/0) isn't settled: at a charge of 0, a further electron may well be held like the one before it, but this method can't show by how much. It isn't known whether the defect can turn negative.", "Counting from the valence-band top, the study from r²SCAN's energies, in the same gap, has (+2/+1) at 3.90 eV; (+1/0) not settled. That study's energy at a charge of +1 isn't plain r²SCAN's, whose self-interaction tends to spread a carrier. The trapped electron's energy is taken from its orbital, as calculated in the same structure without that carrier.", "At a charge of +2, its nearest Nb (at first 1.77 Å away) moves about 0.7 Å outwards. At a charge of +1, with one unpaired electron and 54% of the atoms' spin on one Nb, its nearest Nb (at first 1.77 Å away) moves about 0.65 Å outwards.", "At a charge of +1, HSE06 leaves a force of 1.3 eV/Å, net of any in the perfect cell, on an atom, so that state might gain up to some tenths of an eV by relaxing. With self-interaction taken out, the study in r²SCAN traps an electron 0.94 eV from the conduction-band bottom, at a charge of +1. Methods can differ by half an eV or more on such a carrier, even on one structure."]}, "run_times": {"this_property": ["Our DFT code, r²SCAN single point (14 atoms, 48 k-points): 6 s on 4 vCPUs (AMD EPYC).", "Our DFT code, HSE06 single point with band energies (14 atoms, 45 k-points, bands at 2 k-points): 24 s on 16 vCPUs (Intel Xeon).", "Our DFT code, r²SCAN single point with band energies (14 atoms, 128 k-points, bands at 4 k-points): 11 s on 4 vCPUs (Intel Xeon).", "Our DFT code, r²SCAN DFPT Γ-point phonons, permittivity and Born charges with their ground state (14 atoms, 48 k-points, further k-points of its own for the field's response): 87 s on 4 vCPUs (AMD EPYC).", "pydefect, finite-size charge corrections, 13 runs: 2 to 6 s each on 4 vCPUs, summing to 44 s.", "Its runs, timed or not, include those on the perfect crystal, and the semilocal search for the defect's structures."]}}